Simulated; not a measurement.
{"formula": "GaAsO4·H2O", "space_group": "C2/c", "property": "refractive index and optical absorption", "method": {"name": "r²SCAN by independent particles, moved to HSE06's gap, without excitons, local fields, phonons or spin–orbit coupling", "program": "dft", "known_error": "In our tests on 54 crystals with direct gaps over 1.2 eV, it missed the refractive index measured below the gap by 3% on average, while Abbe numbers were about a quarter too high, and absorption near the edge was often only half the measured."}, "notes": ["The remaining notes are on the crystal's structure and ground state.", "The gap in r²SCAN is typically 20 to 30% too narrow, by our tests."], "structure": {"cell": {"a": 6.77, "b": 7.961, "c": 7.372, "beta": 114.36}, "sites": [["Ga", "4c", 0.25, 0.25, 0], ["H", "8f", 0.0837, 0.0464, 0.6971], ["As", "4e", 0, 0.4253, 0.25], ["O", "4e", 0, 0.8778, 0.25], ["O", "8f", 0.0198, 0.308, 0.0699], ["O", "8f", 0.2271, 0.4554, 0.8515]], "relaxed_in": "r²SCAN", "starting_structure": "a guess, made by putting other elements into another crystal's structure, and relaxing or resizing it with learned potentials"}, "values": {"refractive_index_at_long_wavelengths": 1.72, "electronic_permittivity": 2.95, "refractive_index_at_589_nm": 1.74, "refractive_index_at_589_nm_by_polarisation": {"at 43° from c": 1.71, "along b": 1.72, "at 19° from a": 1.78}, "birefringence_at_long_wavelengths": 0.07, "birefringence_at_589_nm": 0.071, "abbe_number": 56, "onset_of_direct_absorption_at_1_per_μm_eV": 5.74, "onset_above_band_gap_eV": 0.57, "onset_of_direct_absorption_at_10_per_μm_eV": 6.47, "direct_absorption_at_589_nm_per_μm": 0, "efficiency_of_an_ideal_solar_cell_0.5_μm_thick_by_direct_absorption_percent": 0.0}, "ground_state": {"method": "r²SCAN", "program": "dft", "energy_above_hull_meV_per_atom": 0, "magnetic_order": "none"}, "notes_on_the_results": {"notes": ["Every transition is moved up by 1.26 eV, which makes the least direct gap 5.17 eV, as in HSE06. That is also its band gap.", "The transition across r²SCAN's least direct gap, at Γ, is forbidden or nearly so: its Kane energy 2|p|²/m is under 0.01 eV. The first transition at that point whose mean Kane energy is 1 eV or more lies 0.78 eV higher.", "Direct absorption that is under 1 per μm, but can still matter in a thick piece, begins at the least direct gap of 5.17 eV.", "Some polarisation reaches 1 per μm at 5.64 eV, and at 6.21 eV all of them do, a spread of 0.57 eV. The first polarisation lies at 43° from c and the last at 13° from a, 85° apart.", "The onsets share the error of HSE06's gap. In our tests on crystals other than halides to which it gave 4 to 6 eV, HSE06 missed 14 measured band gaps by 0.4 eV on average, nearly always too narrow, and 28 edges of absorption by as much, either way."]}, "run_times": {"this_property": ["HSE06 single point with band energies (18 atoms, 30 k-points, bands at 3 k-points): 7 s on 16 vCPUs (AMD EPYC).", "r²SCAN single point with independent-particle optics (18 atoms, 96 k-points, 105 bands, k·p interpolation between the k-points): 38 s on 4 vCPUs (AMD EPYC).", "r²SCAN single point with independent-particle optics (18 atoms, 96 k-points, 1 k-point for the optics, 28 empty bands): 16 s on 4 vCPUs (AMD EPYC).", "Together these used 5.5 vCPU-minutes."]}}